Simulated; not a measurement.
{"formula": "CsPbCuF6", "space_group": "Imma", "property": "relaxed structure and formation energy", "method": {"name": "r²SCAN", "program": "dft", "known_error": "On oxides and halides in our tests, it missed measured formation enthalpies by 0.07 eV per atom and volumes by 1% on average. Its competing phases and elements may have used any of our builds. Put on one zero, their energies agreed within 0.13 meV per atom in nine of ten, but about one magnetic run in fifty ended in another state."}, "notes": ["The values with spin–orbit coupling rest on a further run, with no atom moved and the spins started along c. All the others leave it out. In our tests on four compounds of Pb, formation energies lay 0.12 eV per atom below measured enthalpies on average without the coupling, and 0.03 below with it.", "The hull is built from a list of measured and predicted phases of these elements, in the same method. Most of those were relaxed by a learned potential and then loosely by DFT, which in a few left the potential's cell as it was.", "In our tests the cohesive energies of 22 transition metals missed by 0.4 eV per atom on average, and a compound carries its elements' errors in proportion.", "Without spin–orbit coupling, which lowers free atoms of Tl, Pb, Bi and Po, the cohesive energy is too high.", "A label such as F1 counts that element's sites, in the structure's order.", "The formation energy is relative to bcc Cs, fcc Pb, fcc Cu and F₂ molecules.", "Our list of phases has no other structure of this formula, so none was compared.", "Its gap is called direct or indirect in the zone of the magnetic cell, which is twice as large as the crystal's primitive cell and folds its bands.", "r²SCAN can choose the wrong magnetic order, or give one to a crystal that really has none."], "caution": "Some of these results are doubtful; see the notes after them.", "structure": {"cell": {"a": 7.454, "b": 8.176, "c": 10.387}, "sites": [["Cs", "4e", 0, 0.25, 0.597], ["Pb", "4a", 0, 0, 0], ["Cu", "4c", 0.25, 0.25, 0.25], ["F", "4e", 0, 0.25, 0.2114], ["F", "4e", 0, 0.25, 0.8823], ["F", "16j", 0.2262, 0.0871, 0.3773]], "relaxed_in": "r²SCAN", "before_relaxation": {"source": "a calculated one from the Alexandria database", "space_group": "Imma", "cell": {"a": 7.822, "b": 8.183, "c": 10.402}, "sites": [["Cs", "4e", 0, 0.25, 0.5906], ["Pb", "4a", 0, 0, 0], ["Cu", "4c", 0.25, 0.25, 0.25], ["F", "4e", 0, 0.25, 0.2247], ["F", "4e", 0, 0.25, 0.8865], ["F", "16j", 0.2426, 0.0825, 0.3816]]}}, "values": {"formation_energy_eV_per_atom": -2.325, "energy_above_hull_meV_per_atom": 51, "cohesive_energy_eV_per_atom": 3.73, "band_gap_eV": 0.26, "gap_is_direct": true, "least_direct_gap_eV": 0.26, "density_g_per_cm3": 5.43, "volume_Å3_per_atom": 17.58, "magnetic_order": "antiferromagnetic", "kind_of_order_is_decided_in_this_method": true, "net_moment_μB_per_formula_unit": 0.0, "formation_energy_with_spin_orbit_eV_per_atom": -2.283, "band_gap_with_spin_orbit_eV": 0.25, "dimensions_of_bonding": 3, "is_polar": false, "nearest_neighbours_Å": {"Cu–F": 1.88, "Pb–F": 2.38, "Cs–F": 2.96}, "neighbours": {"Cs": "11 F (9 at 2.96 to 3.24 and 2 at 3.73 Å) [1 more F at 4.00 Å]", "Pb": "6 F (2 at 2.38 and 4 at 2.51 Å) [PbF₆ octahedron, angles 71 to 109°; 2 more F at 3.00 Å]", "Cu": "6 F (4 at 1.88 and 2 at 1.91 Å) [CuF₆ octahedron, angles 87 to 93°]", "F1": "2 Cu at 1.91 Å (156° apart)", "F2": "2 Pb at 2.38 Å (118° apart) and 3 Cs (1 at 2.96 and 2 at 3.73 Å)", "F3": "1 Cu at 1.88 Å, 1 Pb at 2.51 Å (Cu–F–Pb 119°) and 2 Cs at 3.13 and 3.24 Å"}, "shortest_distances_of_other_pairs_Å": {"Cu–Cu": 3.73, "Pb–Cu": 3.79}, "lowest_mixture_of_other_formulas": [{"formula": "CsCu2F6", "space_group": "I4_1/amd", "share_of_atoms": 0.333, "formation_energy_eV_per_atom": -2.14, "structure_is_from": "the Materials Project"}, {"formula": "Cs2PbF6", "space_group": "P-3m1", "share_of_atoms": 0.333, "formation_energy_eV_per_atom": -2.656, "structure_is_by_analogy": true}, {"formula": "Pb2CuF6", "space_group": "P2_1/c", "share_of_atoms": 0.333, "formation_energy_eV_per_atom": -2.333, "structure_is_from": "our own calculations"}], "energy_above_that_mixture_meV_per_atom": 51}, "notes_on_the_results": {"notes": ["DFT reaches this structure both by itself and after a learned potential has taken the relaxation's first steps. No distortion of lower symmetry was looked for, except any that an order of spins or orbitals brings, so the crystal may be unstable against one.", "Through its 6 F, Pb shares corners with 2 Pb (Pb–F–Pb 118°) and 4 Cu. Through its 6 F, Cu shares corners with 4 Pb and 2 Cu (Cu–F–Cu 156°). That count leaves out Cs.", "Against the structure on which the magnetic orders were first compared, the lowest one's relaxation strains the crystal by up to 2.3% and shifts atoms by up to 0.07 Å.", "Spin–orbit coupling changes the gap by at most a third, and on average narrows the direct gaps by under a third of the least one, so the bands are taken not to be inverted by it. Its band edges weren't searched for again with spin–orbit coupling, so its gap with that may be too wide.", "Without a U, the gap in r²SCAN of a compound with moments on an open d shell can be several times too narrow."]}, "run_times": {"relaxation_and_ground_state": ["The learned potential PET-MAD, first guess at the structure, which DFT may not use (18 atoms): 22 s on 4 vCPUs (AMD EPYC).", "r²SCAN single point, 3 runs (18 atoms): from 6 s (96 k-points, light settings) to 7 s (3×3×3 k-mesh, spin-polarised) on 4 vCPUs (AMD EPYC), summing to 20 s.", "r²SCAN single point, 12 runs (spin-polarised): from 5 s (18 atoms, 96 k-points, light settings) to 1.8 min (18 atoms, 288 k-points) on 16 vCPUs, summing to 5.0 min.", "r²SCAN relaxation, 4 runs (spin-polarised): from 9 s (18 atoms, 48 k-points, 6 steps) to 90 s (36 atoms, 72 k-points, 7 steps) on 16 vCPUs, summing to 3.1 min.", "r²SCAN single point with band energies, 4 runs (36 atoms, spin-polarised): from 12 s (24 k-points, bands at 12 k-points) to 82 s (144 k-points, bands at 72 k-points) on 16 vCPUs (AMD EPYC), summing to 2.9 min.", "r²SCAN+SOC single point with band energies (36 atoms, 24 k-points, bands at 12 k-points): 45 s on 16 vCPUs (AMD EPYC).", "Together these used 3.2 vCPU-hours."]}}